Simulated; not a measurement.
{"formula": "Ca2ZrO4", "space_group": "Pbam", "property": "Seebeck coefficient against doping and temperature", "of": {"carriers": "holes"}, "method": {"name": "Boltzmann equation at a constant relaxation time, on HSE06's bands with spin–orbit coupling, as our own script fitted them to its levels and r²SCAN's", "program": "The DFT code and BoltzTraP2 26.3.1", "known_error": "In our only tests with gaps over 1 eV in r²SCAN, on three oxides and TiCoSb, whose gaps reach 2.2 eV, it fell short of all 14 measured coefficients, typically by a third. Our checks add no k-points between the lines that a note describes, so a value can occasionally be off by several times what they show, above all where many bands cross near an edge, as in a supercell."}, "notes": ["Each mass is that of one parabolic band with as many holes and the same conductivity or Seebeck coefficient.", "The values without an axis are for grains of all orientations side by side.", "While one sign of carrier conducts, the coefficient depends on how the relaxation time changes with energy, and not on its length. The second set of values has scattering in proportion to the density of states, which in doped crystals missed measurements by more, nearly always falling short, and sometimes had the wrong sign.", "Doping only moves the Fermi level in the static crystal's bands, which is crude at 10²¹ per cm³. Phonon drag and polarons are left out, and whether the crystal can be so doped or so heated isn't calculated.", "The remaining notes are on the crystal's structure and ground state.", "The gap in r²SCAN is typically 20 to 30% too narrow, by our tests."], "caution": "Some of these results are doubtful; see the notes after them.", "structure": {"cell": {"a": 5.716, "b": 9.854, "c": 3.289}, "sites": [["Ca", "4g", 0.0667, 0.3197, 0], ["Zr", "2b", 0, 0, 0.5], ["O", "4g", 0.2293, 0.0439, 0], ["O", "4h", 0.1389, 0.8055, 0.5]], "relaxed_in": "r²SCAN", "starting_structure": "a calculated one from the Open Quantum Materials Database"}, "values": {"net_doping_per_cm3": [1e+18, 1e+19, 1e+20, 1e+21], "seebeck_coefficient_microvolt_per_K": {"300 K": [700, 502, 306, 127], "600 K": [782, 583, 386, 193], "900 K": [827, 629, 431, 236]}, "seebeck_coefficient_with_scattering_by_density_of_states_microvolt_per_K": {"300 K": [637, 440, 248, 84], "600 K": [729, 530, 333, 144], "900 K": [780, 582, 384, 190]}, "seebeck_coefficient_by_axis_microvolt_per_K": {"a": {"300 K": [698, 500, 303, 117], "600 K": [784, 586, 388, 199], "900 K": [841, 643, 445, 252]}, "b": {"300 K": [704, 506, 311, 131], "600 K": [780, 582, 384, 190], "900 K": [818, 620, 422, 225]}, "c": {"300 K": [null, null, 302, 126], "600 K": [782, 583, 386, 195], "900 K": [830, 632, 434, 240]}}, "conductivity_over_relaxation_time_1e18_per_ohm_m_s": {"300 K": [0.0098, 0.098, 0.97, 8.7], "600 K": [0.0075, 0.074, 0.74, 6.8], "900 K": [0.0058, 0.058, 0.57, 5.4]}, "conductivity_over_relaxation_time_by_axis_1e18_per_ohm_m_s": {"a": {"300 K": [0.0063, 0.063, 0.62, 5.4], "600 K": [0.0047, 0.047, 0.46, 4.2], "900 K": [0.0038, 0.038, 0.37, 3.5]}, "b": {"300 K": [0.013, 0.13, 1.3, 12], "600 K": [0.01, 0.1, 1.0, 9.5], "900 K": [0.0079, 0.079, 0.78, 7.3]}, "c": {"300 K": [null, null, 0.95, 8.4], "600 K": [0.0073, 0.073, 0.72, 6.6], "900 K": [0.0057, 0.057, 0.56, 5.3]}}, "fermi_level_below_the_valence_band_top_eV": {"300 K": [-0.14, -0.08, -0.02, 0.06], "600 K": [-0.35, -0.23, -0.11, 0.02], "900 K": [-0.58, -0.41, -0.23, -0.04]}, "conductivity_mass_in_electron_masses": {"300 K": [2.9, 2.9, 2.9, 3.2], "600 K": [3.8, 3.8, 3.8, 4.2], "900 K": [4.9, 4.9, 4.9, 5.3]}, "seebeck_mass_in_electron_masses": {"300 K": [5.0, 5.0, 5.0, 4.8], "600 K": [4.7, 4.7, 4.6, 4.5], "900 K": [4.4, 4.4, 4.4, 4.3]}, "highest_power_factor_over_relaxation_time_1e10_W_per_m_K2_s": {"300 K": 15, "600 K": 25, "900 K": 30}, "doping_at_that_power_factor_per_cm3": {"300 K": 6e+20, "600 K": 1e+21, "900 K": 1e+21}, "seebeck_coefficient_at_that_power_factor_microvolt_per_K": {"300 K": 160, "600 K": 193, "900 K": 236}, "gap_of_these_bands_eV": 5.46}, "ground_state": {"method": "r²SCAN", "program": "dft", "energy_above_hull_meV_per_atom": 0, "magnetic_order": "none"}, "notes_on_the_results": {"notes": ["The bands are r²SCAN's, corrected by a fit to HSE06's own levels at 42 k-points. Near the edges the fit misses a point that is left out of it by about 2 meV, on average.", "The bands have a gap of 5.46 eV, against a gap of 4.37 eV in r²SCAN with spin–orbit coupling.", "Within 0.3 eV of their top, the valence bands have maxima at Γ (one valley), at the zone-boundary point k = (0, 0, 0.5) (one valley, 0.14 eV lower), at Γ (one valley, 0.17 eV lower), at Γ (one valley, 0.22 eV lower) and further off at other points. Here k is in the reciprocal axes of the conventional cell. Valleys with a barrier of under 15 meV between them count as one. Where two bands cross, the interpolation can make the crossing look like a valley.", "The sums count the calculated bands' states within 1.2 eV of the band edges, with BoltzTraP2's limit on the Fermi function's argument (fd._FD_XMAX) set to 60. For the second set, our script finds the mean squared velocity at each energy in bins of 0.005 meV, on up to eight randomly shifted k-meshes.", "BoltzTraP2 interpolated the bands from 548 k-points that symmetry leaves distinct, and misses further points near the edges by about 1 meV. The crystal's lattice planes lie up to 9.9 Å apart, so each k-point near a band edge was put on a line of 12 across the zone, at right angles to those planes. As a check, the sums were repeated with lines of half as many, and with a Fourier series that is smoother from one line to the next, each time with other random shifts. That changes the given tables of Seebeck coefficients and conductivities by 5% or less, with a coefficient's size taken as at least 86 μV/K and at most 500. Any that it changes by over 5%, or doesn't give, is null, as is an axis's coefficient wherever its conductivity is. So is any mass or power factor that rests on one, or itself changes by over 10%, or whose best doping isn't settled.", "The highest power factor is sought among the dopings of 10¹⁷ to 10²¹ per cm³ that give the coefficient the carriers' own sign, and leave the Fermi level within 0.5 eV of the gap. At 600 and 900 K it is still rising at one of those limits.", "The remaining notes are on the crystal's structure and ground state.", "Learned potentials relaxed some other structures of this formula and put them higher, and DFT didn't calculate them, so one may still be lower."]}, "run_times": {"this_property": ["r²SCAN+SOC single point with band energies, 8 runs (14 atoms, 60 k-points): from 11 s (bands at 8 k-points) to 84 s (bands at 122 k-points) on 16 vCPUs, summing to 5.7 min.", "Gaussian-process model of a hybrid's correction to the bands, 3 runs: 2 s each on 4 vCPUs (AMD EPYC), summing to 6 s.", "HSE06+SOC single point with band energies, 2 runs (14 atoms, 30 k-points, light settings): 1.7 min (bands at 12 k-points) and 2.0 min (bands at 18 k-points) on 16 vCPUs (AMD EPYC).", "BoltzTraP2, band interpolation and Boltzmann transport, 3 runs (14 atoms, 16 bands): from 21 s to 25 s (both of those: 548 irreducible k-points) on 4 vCPUs (AMD EPYC), summing to 71 s.", "BoltzTraP2, band interpolation and search for valleys (14 atoms, 16 bands, 188 irreducible k-points): 4 s on 4 vCPUs (AMD EPYC).", "Together these used 2.6 vCPU-hours."]}}